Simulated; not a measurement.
{"formula": "K3Bi3HfSe8", "space_group": "R-3m", "property": "lattice thermal conductivity", "of": {"temperature_K": 600}, "method": {"name": "the phonons' Boltzmann equation with three-phonon, four-phonon and isotope scattering, and wave-like tunnelling between branches, on forces from r²SCAN+rVV10", "program": "The DFT code, phono3py 4.13 and FourPhonon 1.3, with our own scripts for the force constants", "known_error": "In our tests near 300 K, some in PBEsol, crystals that were too anharmonic for this method or had imaginary modes came out at 0.3 to 4 times the measured value."}, "notes": ["The crystal is taken as perfectly ordered, and any mixing of its elements on one kind of site, as in a solid solution, would usually lower the conductivity, and greatly if their masses differ widely.", "An element's sites are numbered in the order in which the structure lists them.", "Wavevectors q are in the reciprocal axes of the conventional cell.", "The vibrations are calculated without spin–orbit coupling, which can shift them with such heavy atoms.", "The remaining notes are on the crystal's structure and ground state.", "Without spin–orbit coupling, the gap in r²SCAN+rVV10 of a compound of Pb, Bi or Po can be far wider than the real one, as it is in PbTe and Bi₂Te₃.", "With spin–orbit coupling a gap in r²SCAN+rVV10 is usually too narrow, so it needn't be nearer the real one than the gap without."], "caution": "Some of these results are doubtful; see the notes after them.", "structure": {"cell": {"a": 8.307, "c": 23.252}, "sites": [["K", "9d", 0.5, 0, 0.5], ["Bi", "9e", 0.5, 0, 0], ["Hf", "3a", 0, 0, 0], ["Se", "6c", 0, 0, 0.2608], ["Se", "18h", 0.1544, 0.8456, 0.0667]], "relaxed_in": "r²SCAN+rVV10", "starting_structure": "a calculated one from the Alexandria database"}, "values": {"conductivity_W_per_m_K": null}, "ground_state": {"method": "r²SCAN+rVV10", "program": "dft", "energy_above_hull_meV_per_atom": 9, "magnetic_order": "none"}, "notes_on_the_results": {"notes": ["The conductivity isn't settled, since at 600 K the calculated widths of its phonons are on average 8.7% of their frequencies, and we trust this perturbation theory only up to 8%. The fitted force constants give no imaginary phonon.", "The solution itself came to 0.80 W/(m K), as a mean over directions. That and the figures below may be far off, and count as no values. In our tests, crystals that were too anharmonic mostly came out at 0.4 to 0.9 times their measured conductivities, but CuI at 4 times. The force constants were fitted to the forces in 84 randomly displaced supercells, with Born charges found by perturbation theory with r²SCAN.", "By direction, the solution came to 0.93 W/(m K) in the plane of a and b, and 0.54 along c.", "The heat capacity is 1.33 MJ/(m³ K). In displacements as large as classical thermal motion's, the cubic forces are 30% of the harmonic ones. The strongest bonds set that figure, which says little of a loosely held atom. Over all the modes, most of which carry little heat, the phonons' widths are on average 8.7% of their frequencies. Four-phonon collisions make 12% of the scattering of those that carry the heat.", "Half of the heat is carried by phonons below 32 cm⁻¹, and nine tenths below 113, in a spectrum that reaches 203. Half is carried by free paths of over 6.2 nm, in modes that hold 1.6% of the heat capacity. Half is carried by phonons that are faster than 1.6 km/s, and half by those that live longer than 3.9 ps. These medians follow whichever modes still carry the heat, so more scattering can raise them.", "By frequency, in steps of 20 cm⁻¹ from zero, the shares of the heat are 21, 36, 16, 10, 4, 5 and 4%, with 4% above 140. By branch, counted from the lowest at each wavevector, the first 6 carry 22, 20, 18, 2, 1 and 1%, and the other 39 together 36%.", "These are the 8 modes with the largest shares of the heat on this mesh of 441 wavevectors, each with its number of equivalent wavevectors, its frequency, speed and lifetime, and their joint share: branch 3 at q = (1/7, 0, 0), ×6, 25 cm⁻¹, 3.6 km/s, 12 ps, 7.4%; branch 1 at q = (0, 1/7, 1/3), ×6, 14 cm⁻¹, 1.7 km/s, 46 ps, 5.0%; branch 2 at q = (1/7, 0, 0), ×6, 14 cm⁻¹, 2.2 km/s, 22 ps, 4.9%; branch 3 at q = (1/7, 0, 1/3), ×6, 25 cm⁻¹, 3.1 km/s, 9.4 ps, 3.3%; branch 2 at q = (0, 1/7, 1/3), ×6, 14 cm⁻¹, 1.6 km/s, 24 ps, 2.3%; branch 3 at q = (0, 0, 1/3), ×2, 14 cm⁻¹, 2.8 km/s, 21 ps, 1.9%; branch 1 at q = (1/7, 0, 0), ×6, 12 cm⁻¹, 1.9 km/s, 11 ps, 1.8%; branch 3 at q = (0, 1/7, 1/3), ×6, 29 cm⁻¹, 3.2 km/s, 4.4 ps, 1.7%. The modes nearest Γ also stand for the longer waves that the mesh misses, so their shares, and those of the lowest frequencies, depend on the mesh.", "It would be 9% higher without four-phonon scattering, the same with one isotope of each element, and the same by relaxation times, which treat every collision as resisting the flow. Tunnelling between modes gives 35% of it, or 0.28 W/(m K), which is left out of the shares of the heat above. Our own correction for the longest sound waves, which phono3py's mesh samples poorly, gives 8% of the conductivity. In grains of 100 nm, whose walls scatter every phonon, it is 0.72 W/(m K), or 90% as much. That includes 0.28 W/(m K) of tunnelling, which was calculated again with the walls' scattering added to the modes' widths. Of the heat in those grains, tunnelling aside, half is carried below 38 cm⁻¹ and nine tenths below 118, and the lowest three branches carry 54%. With tunnelling, the conductivity within such a grain is 0.84 W/(m K) along a, 0.84 along b and 0.49 along c. Tunnelling isn't calculated again for the mean values without four-phonon scattering and with one isotope of each element, but is held at 0.28 W/(m K).", "By the fitted force constants, the lowest optical mode at Γ is 38 cm⁻¹, moving the atoms mostly perpendicular to c, with 85% of its kinetic energy on Bi; and the lowest mode of the waves that double the cell, at q = (0, 0, 3/2), is 25 cm⁻¹, moving the atoms mostly perpendicular to c, with 51% of its kinetic energy on Bi, 32% on Se (27% on Se2) and 17% on Hf. Under 40 cm⁻¹ the fit can be off by tens of cm⁻¹, and can hide a weak instability. A mode can be low because its atoms are heavy, so these shares needn't show which atom is held most loosely.", "At 600 K its phonons are strongly damped. Heat then also shifts their frequencies, which is left out, and can change the value by a third or more.", "A separate calculation of its harmonic spectrum, by frozen waves, found no imaginary mode at its own wavevectors."]}, "run_times": {"this_property": ["Drawing of randomly displaced supercells: 1 s on 4 vCPUs (AMD EPYC).", "r²SCAN+rVV10 single point, 88 runs: from 6 s (45 atoms, 4 k-points) to 77 s (75 atoms, 2×2×2 k-mesh) on 16 vCPUs, summing to 39 min.", "r²SCAN DFPT permittivity and Born charges with their ground state (15 atoms, 50 k-points, 5×5×5 k-mesh for the density and further k-points of its own for the field's response): 56 s on 16 vCPUs (AMD EPYC).", "phono3py and FourPhonon, phonon Boltzmann transport with three-phonon scattering and randomly sampled four-phonon processes, after a fit of force constants to given forces (15 atoms, 441 three-phonon q-points): 3.0 min on 16 vCPUs (AMD EPYC).", "Together these used 11 vCPU-hours."]}}